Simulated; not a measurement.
{"formula": "RhSnS", "space_group": "P2_1/c", "property": "point defect", "of": {"defect": "Rh vacancy"}, "method": {"name": "r²SCAN supercell at one k-point, searched from several starting structures in PBEsol, corrected for its size, and set against HSE06's band edges", "program": "VASP 6.6.1, with our DFT code for the band edges and the permittivity, and pydefect 0.10.1 for the correction", "known_error": "This sort of defect wasn't checked systematically, but donors' levels deeper than 0.1 eV were 0.4 eV from measured ones on average, and anion vacancies' 0.6 eV; formation energies were 0.5 eV off for Schottky and Frenkel pairs, nearly all in halides, and a like calculation of neutral oxygen vacancies was 0.8 eV off."}, "notes": ["Charges from +3 to −1 were calculated, in a supercell of 72 atoms whose images lie 11.7 Å apart. There, at one mean-value k-point, away from Γ, VASP relaxed eleven defect structures with PBEsol, and then, with r²SCAN, the best at each charge that the defect held. A relaxation stops, often at its first step in the second functional, once it is predicted to gain under 4 meV more in the first or 8 meV in the second, and that gain is counted. One that runs out of steps may have up to 50 meV left. The size correction (after Kumagai and Oba) uses a static permittivity of 30 to 41 by axis."], "caution": "Some of these results are doubtful; see the notes after them.", "values": {"host_band_gap_eV": 0.55, "stable_charges": [1, 0], "further_charges_may_be_stable": true, "transition_levels": [{"charges": "+1/0", "above_valence_band_eV": 0.26, "below_conduction_band_eV": 0.29}], "formation_energy_with_fermi_level_at_valence_band_top_eV": {"+1": 2.2, "0": 2.46}, "formation_energy_with_fermi_level_in_mid_gap_eV": 2.46, "growth_for_these_energies": {"favours_the_defect": "most", "chemical_potentials_from_elements_at_0_K_eV": {"Rh": -0.38}, "in_equilibrium_with": ["solid Rh₂Sn₃S₃ from Alexandria"]}, "opposite_growth": {"chemical_potentials_from_elements_at_0_K_eV": {"Rh": -0.32}, "in_equilibrium_with": ["solid Rh₃S₄ from the Materials Project", "solid RhSn (structure by analogy)"], "adds_to_formation_energy_eV": 0.06}, "unpaired_electrons": {"+1": 0, "0": 1}, "capture_of_a_carrier": {"charge_before": 1, "captures": "electron", "zero_phonon_line_eV": 0.29, "relaxation_energy_eV": 0.1, "mean_phonon_energy_meV": 23, "huang_rhys_factor": 4.5, "classical_barrier_to_nonradiative_capture_eV": 0.08, "emission_peak_if_radiative_eV": 0.19, "emission_width_at_300_K_eV": 0.18}}, "structure": {"cell": {"a": 6.234, "b": 6.208, "c": 6.264, "beta": 111.93}, "sites": [["Rh", "4e", 0.2024, 0.0128, 0.1945], ["Sn", "4e", 0.3516, 0.6319, 0.1272], ["S", "4e", 0.1499, 0.1313, 0.8186]], "relaxed_in": "r²SCAN", "starting_structure": "a calculated one from the Alexandria database"}, "ground_state": {"method": "r²SCAN", "program": "our DFT code", "energy_above_hull_meV_per_atom": 0, "magnetic_order": "none"}, "notes_on_the_results": {"notes": ["Aligned by the mean electrostatic potential, HSE06's valence-band top lies 0.22 eV below r²SCAN's, and its conduction-band bottom 0.07 eV above r²SCAN's, whose gap is 0.26 eV with the supercell's settings. These values leave out spin–orbit coupling, which hardly changes the ground state's gap. Unless it is said below, a deep level stays put while those edges move, so its depth changes by that edge's shift.", "At a charge of +1, its 3 nearest S (at first 2.34 to 2.41 Å away) move about 0.05 Å outwards, its 3 nearest Sn (at first 2.63 to 2.68 Å away) move about 0.05 Å outwards, and its nearest Rh (at first 2.78 Å away) moves by under 0.05 Å on average. At a charge of 0, with one unpaired electron and 40% of the atoms' spin on one Rh and two S, its 3 nearest S (at first 2.34 to 2.41 Å away) move by under 0.05 Å on average, its 3 nearest Sn (at first 2.63 to 2.68 Å away) move by under 0.05 Å on average, and its nearest Rh (at first 2.78 Å away) moves about 0.05 Å outwards.", "At a charge of +1 the defect can capture an electron from the conduction-band bottom, which frees 0.29 eV. The atoms then move, by 1.4 amu^½ Å in mass-weighted distance, and give 0.10 eV to phonons, so the emission peaks at 0.19 eV. By the forces that set off that motion, the phonons' mean energy is 23 meV, and so the Huang–Rhys factor is 4.5. That makes the band 0.12 eV wide at half its height in the cold, and 0.18 eV at 300 K. The two states' parabolas cross 0.08 eV up, which is the classical barrier to capture without light. Any error in HSE06's gap passes into these energies. Stiff modes rule the phonons' mean energy, so the Huang–Rhys factor is a lower bound. In our tests in GaN, this method's emission peaks were 0.15 to 0.9 eV too low.", "These further numbers aren't settled. A state at a charge of −1 isn't counted, since a carrier is too loosely held for this method to be trusted on its energy. If it is counted, then by r²SCAN's own states, at +1, 0 and −1, (0/−1) lies 0.09 eV below the conduction-band bottom. A carrier in a wide orbital is counted from its band edge there, and moves with it from r²SCAN to HSE06. The energy of so spread an electron depends on the cell. At its one k-point, the perfect crystal's lowest empty level lies 0.05 eV above the conduction-band bottom.", "The remaining notes are on the crystal's structure and ground state.", "In r²SCAN, a gap as narrow as this crystal's is often half the real one, or less."]}, "run_times": {"this_property": ["Our DFT code, r²SCAN single point (12 atoms, 40 k-points): 14 s on 4 vCPUs (Intel Xeon Platinum 8175M).", "Our DFT code, HSE06 single point with band energies, 2 runs (12 atoms, 72 k-points): 3.5 min (bands at 5 k-points) and 3.7 min (bands at 7 k-points) on 16 vCPUs.", "Our DFT code, HSE06 single point (12 atoms, 72 k-points): 1.9 min on 16 vCPUs (AMD EPYC).", "Our DFT code, r²SCAN single point with band energies (12 atoms, 90 k-points, bands at 4 k-points): 6 s on 16 vCPUs (AMD EPYC).", "Our DFT code, r²SCAN DFPT Γ-point phonons, permittivity and Born charges with their ground state (12 atoms, 180 k-points, 8×8×8 k-mesh for the density and further k-points of its own for the field's response): 4.0 min on 16 vCPUs (AMD EPYC).", "pydefect, finite-size charge corrections, 11 runs: 2 to 3 s each on 4 vCPUs (AMD EPYC), summing to 26 s.", "Its runs, timed or not, include those on the perfect crystal, and any on an element, but not those behind its hull of competing phases."]}}